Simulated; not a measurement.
{"material": "amorphous SiO₂/largely crystalline HfO₂ with an oxide layer of 75% P and 25% Ba", "family": "dipole layers between amorphous silica and largely crystalline hafnia", "design": {"dopant": "P", "codopant": "Ba", "share": 25}, "added_cations_1e14_per_cm2": {"Ba": 1.81, "P": 5.44}, "method": "Learned potentials made this structure. NEP89 quenched the two films, and PET-MAD relaxed them, and then, with every mass set to 25 u, melted the middle of the stack at 5000 K, held it at 3200 K for 4.5 ps, cooled it to 1400 K in 9 ps and then to 100 K, and relaxed it. r²SCAN at 500 eV (PAW, Γ point, dipole correction) then relaxed it for up to 12 steps, towards 0.12 eV/Å. Atoms tagged 0 stayed where the potentials put them, and those tagged 2 moved as one body. The undoped stacks' and crystalline oxides' values were calculated beforehand in the DFT code, with the same PAW files. A threshold shift is the vacuum step of a blank, which is the same stack with a layer of HfO₂, less this stack's. In trials with P alone, no chain of bonds joined the silica to the hafnia in 3 of 16 cells. The shift of such a cell is that of two separate faces with the oxide between them, and not of a bonded gate stack.", "check_against_measurements": "This method missed its check: for six elements, differences between mean shifts were 0.32 V off, where 0.25 was allowed and predicting no change gives 0.44. That supports a large change's direction, and not its size. The other quantities are unchecked. No measured shift was compared for Ba. No measured shift was compared for P.", "limits": "There is no silicon channel, gate metal or fixed charge, and the layer was put at the interface by hand. The potentials have no explicit long-range electrostatics. PET-MAD's energies favour large dipoles more than r²SCAN's do, so it probably exaggerates differences between layers. The slab's free faces can set its gap. The melt's height is fixed by an assumed volume for each oxide, which the added thickness mostly repeats.", "note": "This is one small glass. Its step scatters from glass to glass by 0.6 to 1.2 V, depending on the layer, so only the mean of many is a prediction. A state's shares are as the DFT code divides it among the atoms, and another division would give other shares.", "zero_of_the_shifts": "The blank only adds HfO₂ to HfO₂, which should shift nothing, yet its vacuum step lies 0.26 ± 0.05 V from that of the stack with no layer, for an unknown cause. So the zero of these shifts is unsure by about that much, and those from the blank were mostly more negative than the measured ones.", "threshold_shift_of_all_cells_V": {"mean": -0.817, "standard_error": 0.097, "cells": 127, "mean_from_the_stack_with_no_layer": -0.553}, "r2SCAN": {"vacuum_step_hafnia_less_silica_eV": -0.457, "slab_gap_eV": 4.256, "highest_filled_state_shares": {"O": 0.95, "Si": 0.0, "Hf": 0.05, "P": 0.0, "Ba": 0.0}, "lowest_empty_state_shares": {"O": 0.38, "Si": 0.0, "Hf": 0.62, "P": 0.0, "Ba": 0.0}, "threshold_shift_V": -0.598, "largest_force_left_eV_per_angstrom": 0.118, "dopants": {"Ba": {"effective_coordination_number": 5.07, "oxygen_bond_angstrom": 2.668, "share_of_its_oxygens_on_Si": 0.1, "share_of_its_oxygens_on_Hf": 0.4}, "P": {"effective_coordination_number": 3.79, "oxygen_bond_angstrom": 1.536, "share_of_its_oxygens_on_Si": 0.18, "share_of_its_oxygens_on_Hf": 0.45}}, "Si_O_Si_bridges": 45, "oxygens_on_one_Si": 6, "O_O_bonds": 0}, "structure_from_the_learned_potentials": {"cell_angstrom": [10.5, 10.5, 30.0], "elements": "O Si O O O Si Si Si Si O O Si O O Si O O Si O O O Si O O O O O Si Si Si O O O O O Si O Si O Si O O O Si Si O O O Si Si O O Si O Si O O O O O O Si O O Si O O O O O O Si Hf O O Hf O Hf O Hf O O Hf O Hf O O O O O Hf Hf Hf O O Hf O O O Hf O Hf O Hf O O O O Hf Hf Hf Hf O Hf O O O Hf O O O O O Hf O Hf O O O O Hf O O O O Hf O O O O O Hf O O P O P P O O O O O O O O O O Ba O P O P O P O Ba O O", "tags": "0001011010000111101011011110001101000101110000011001111010000110010101112222112111222211111122212211222211112211122221122121221111122111212222111111111111111111111111111", "positions_angstrom": [[9.705, 2.914, 5.19], [5.353, 4.503, 6.6], [2.316, 9.972, 5.714], [6.877, 2.789, 9.858], [0.91, 6.389, 7.53], [0.208, 6.446, 10.864], [6.411, 6.2, 11.545], [0.956, 6.766, 5.931], [4.148, 7.744, 13.126], [6.154, 0.969, 7.796], [7.594, 1.298, 5.628], [10.492, 2.656, 8.34], [0.578, 3.699, 7.244], [8.4, 9.153, 9.486], [3.926, 2.028, 11.176], [1.393, 7.117, 9.961], [2.415, 9.936, 9.891], [9.18, 1.547, 5.966], [6.872, 7.288, 10.468], [6.654, 5.392, 6.221], [0.459, 4.816, 10.93], [3.682, 9.793, 10.86], [1.204, 1.643, 8.718], [3.654, 0.586, 11.849], [8.456, 3.284, 11.908], [4.46, 8.578, 14.45], [6.761, 3.682, 13.73], [7.882, 5.614, 7.226], [3.874, 9.891, 6.251], [2.011, 6.292, 8.716], [2.808, 6.971, 13.835], [5.876, 4.981, 10.643], [5.508, 2.968, 6.083], [2.666, 5.282, 12.04], [10.183, 0.298, 5.617], [0.75, 9.684, 6.18], [4.953, 0.424, 5.548], [8.121, 7.59, 9.449], [9.308, 1.839, 7.565], [2.037, 4.373, 10.835], [8.739, 9.229, 12.175], [2.572, 2.896, 11.111], [0.666, 5.363, 5.108], [6.073, 1.426, 6.23], [3.725, 6.947, 6.413], [9.153, 5.271, 6.382], [5.13, 4.514, 8.222], [2.423, 4.83, 9.323], [8.344, 2.459, 10.458], [10.303, 4.247, 5.923], [4.221, 5.457, 5.956], [9.655, 3.01, 9.685], [1.092, 0.036, 9.176], [0.517, 6.889, 12.404], [6.329, 4.197, 9.288], [3.804, 10.355, 7.815], [8.246, 0.928, 10.786], [2.442, 7.147, 5.477], [4.506, 8.368, 6.176], [0.769, 9.697, 7.813], [0.193, 8.203, 5.714], [1.695, 6.022, 13.112], [5.374, 6.765, 12.652], [7.91, 7.113, 7.877], [4.909, 0.551, 8.765], [3.656, 8.47, 11.776], [7.689, 4.542, 8.448], [4.39, 1.859, 9.616], [3.37, 6.848, 8.01], [10.495, 10.335, 10.324], [9.312, 6.72, 10.156], [8.978, 9.974, 10.817], [0.988, 6.641, 24.454], [0.98, 2.639, 22.886], [0.988, 5.164, 23.07], [4.486, 1.387, 24.466], [9.614, 1.227, 20.372], [2.973, 10.44, 18.733], [2.738, 5.491, 24.886], [0.779, 2.519, 20.791], [4.553, 4.598, 19.386], [9.75, 8.78, 20.992], [6.236, 4.051, 23.36], [6.238, 0.239, 24.892], [0.985, 1.384, 24.466], [7.984, 10.418, 23.072], [6.62, 1.239, 20.076], [2.322, 3.889, 21.117], [2.923, 1.273, 17.263], [4.339, 6.48, 16.766], [6.375, 5.247, 19.766], [2.619, 4.944, 19.476], [7.987, 6.64, 24.456], [4.483, 7.888, 22.878], [0.986, 10.419, 23.064], [9.627, 5.134, 19.062], [2.735, 2.681, 24.84], [7.982, 2.641, 22.88], [2.892, 9.153, 21.204], [1.258, 7.931, 20.688], [6.239, 7.93, 24.834], [7.986, 1.389, 24.464], [4.487, 10.416, 23.077], [2.736, 4.049, 23.364], [9.673, 3.834, 21.223], [3.271, 9.105, 17.319], [1.95, 1.474, 19.591], [7.968, 3.85, 19.141], [6.236, 9.302, 23.362], [9.735, 9.305, 23.35], [3.155, 7.837, 15.952], [1.324, 2.455, 17.46], [0.318, 3.24, 15.761], [4.487, 6.635, 24.461], [2.73, 7.933, 24.831], [9.729, 2.685, 24.842], [7.982, 7.89, 22.871], [9.854, 10.151, 18.918], [6.134, 6.687, 21.172], [9.737, 5.496, 24.884], [4.486, 5.164, 23.071], [2.563, 4.045, 17.665], [9.737, 7.936, 24.821], [4.648, 8.049, 20.708], [4.483, 2.637, 22.881], [2.735, 9.302, 23.356], [8.254, 6.428, 19.759], [3.044, 6.858, 20.174], [6.368, 0.697, 17.636], [6.25, 9.196, 21.327], [7.813, 8.049, 20.798], [9.738, 0.241, 24.882], [6.237, 5.489, 24.884], [9.761, 8.48, 17.686], [5.533, 7.298, 18.852], [7.979, 2.602, 20.75], [2.732, 0.239, 24.885], [9.887, 6.004, 17.291], [7.986, 5.168, 23.069], [0.989, 7.89, 22.867], [6.233, 2.682, 24.835], [9.734, 4.053, 23.365], [6.493, 3.892, 21.258], [6.454, 7.853, 16.524], [0.242, 3.701, 14.318], [1.221, 9.375, 19.249], [5.687, 2.375, 13.561], [5.771, 6.84, 17.363], [4.967, 9.981, 19.346], [6.51, 1.146, 13.6], [0.534, 2.778, 13.231], [5.05, 9.914, 9.951], [5.087, 2.704, 12.129], [0.673, 6.172, 19.878], [1.226, 7.432, 16.389], [1.054, 5.061, 14.26], [4.69, 2.686, 14.615], [9.445, 7.607, 15.349], [5.024, 3.091, 17.118], [6.475, 5.48, 17.566], [6.4, 0.14, 19.022], [7.635, 9.625, 19.214], [8.04, 4.194, 13.037], [9.161, 4.315, 14.091], [10.169, 7.405, 16.638], [10.408, 0.949, 17.639], [7.616, 9.238, 14.478], [0.467, 3.567, 19.006], [7.696, 5.606, 12.484]]}, "structure_after_r2SCAN": {"cell_angstrom": [10.5, 10.5, 30.0], "elements": "O Si O O O Si Si Si Si O O Si O O Si O O Si O O O Si O O O O O Si Si Si O O O O O Si O Si O Si O O O Si Si O O O Si Si O O Si O Si O O O O O O Si O O Si O O O O O O Si Hf O O Hf O Hf O Hf O O Hf O Hf O O O O O Hf Hf Hf O O Hf O O O Hf O Hf O Hf O O O O Hf Hf Hf Hf O Hf O O O Hf O O O O O Hf O Hf O O O O Hf O O O O Hf O O O O O Hf O O P O P P O O O O O O O O O O Ba O P O P O P O Ba O O", "tags": "0001011010000111101011011110001101000101110000011001111010000110010101112222112111222211111122212211222211112211122221122121221111122111212222111111111111111111111111111", "positions_angstrom": [[9.705, 2.914, 5.19], [5.353, 4.503, 6.6], [2.316, 9.972, 5.714], [6.872, 2.833, 9.895], [0.91, 6.389, 7.53], [0.225, 6.626, 10.847], [6.442, 6.322, 11.483], [0.956, 6.766, 5.931], [4.214, 7.864, 13.048], [6.154, 0.969, 7.796], [7.594, 1.298, 5.628], [10.492, 2.656, 8.34], [0.578, 3.699, 7.244], [8.333, 9.282, 9.366], [3.843, 2.098, 11.128], [1.428, 7.201, 9.91], [2.413, 9.981, 9.877], [9.18, 1.547, 5.966], [6.846, 7.398, 10.38], [6.654, 5.392, 6.221], [0.392, 4.985, 10.953], [3.678, 9.852, 10.84], [1.204, 1.643, 8.718], [3.638, 0.651, 11.821], [8.481, 3.396, 11.901], [4.55, 8.862, 14.241], [6.694, 3.932, 13.591], [7.882, 5.614, 7.226], [3.874, 9.891, 6.251], [2.011, 6.292, 8.716], [2.917, 7.112, 13.806], [5.908, 5.071, 10.622], [5.508, 2.968, 6.083], [2.615, 5.334, 12.081], [10.183, 0.298, 5.617], [0.75, 9.684, 6.18], [4.953, 0.424, 5.548], [8.115, 7.703, 9.399], [9.308, 1.839, 7.565], [1.941, 4.435, 10.895], [8.667, 9.222, 12.043], [2.466, 2.934, 11.086], [0.666, 5.363, 5.108], [6.073, 1.426, 6.23], [3.725, 6.947, 6.413], [9.153, 5.271, 6.382], [5.13, 4.514, 8.222], [2.368, 4.849, 9.371], [8.357, 2.539, 10.476], [10.303, 4.247, 5.923], [4.221, 5.457, 5.956], [9.672, 3.061, 9.678], [1.086, 0.047, 9.164], [0.609, 7.136, 12.344], [6.329, 4.232, 9.297], [3.804, 10.355, 7.815], [8.291, 1.011, 10.817], [2.442, 7.147, 5.477], [4.506, 8.368, 6.176], [0.769, 9.697, 7.813], [0.193, 8.203, 5.714], [1.73, 6.24, 13.104], [5.42, 6.858, 12.608], [7.91, 7.113, 7.877], [4.909, 0.551, 8.765], [3.652, 8.495, 11.684], [7.689, 4.542, 8.448], [4.345, 1.873, 9.581], [3.37, 6.848, 8.01], [10.476, 10.332, 10.29], [9.338, 6.916, 10.13], [8.938, 10.024, 10.734], [1.287, 7.24, 24.225], [1.279, 3.237, 22.657], [1.287, 5.763, 22.841], [4.785, 1.986, 24.237], [9.885, 1.789, 20.196], [3.243, 10.933, 18.578], [3.037, 6.089, 24.657], [1.051, 3.082, 20.586], [4.836, 5.151, 19.176], [10.035, 9.344, 20.773], [6.534, 4.649, 23.131], [6.537, 0.837, 24.664], [1.283, 1.982, 24.237], [8.283, 11.016, 22.843], [6.916, 1.813, 19.792], [2.609, 4.451, 20.875], [3.235, 1.778, 17.131], [4.475, 6.932, 16.694], [6.664, 5.794, 19.561], [2.909, 5.499, 19.242], [8.285, 7.238, 24.228], [4.782, 8.486, 22.65], [1.285, 11.018, 22.836], [9.899, 5.663, 18.871], [3.034, 3.279, 24.611], [8.28, 3.239, 22.651], [3.19, 9.735, 20.949], [1.551, 8.46, 20.475], [6.538, 8.528, 24.605], [8.284, 1.987, 24.235], [4.786, 11.014, 22.848], [3.035, 4.647, 23.135], [9.951, 4.421, 20.992], [3.522, 9.615, 17.132], [2.184, 1.979, 19.401], [8.237, 4.394, 18.925], [6.535, 9.9, 23.133], [10.034, 9.903, 23.121], [3.323, 8.296, 15.836], [1.603, 2.914, 17.332], [0.346, 3.558, 15.732], [4.786, 7.233, 24.232], [3.029, 8.531, 24.602], [10.027, 3.283, 24.613], [8.281, 8.488, 22.642], [10.118, 10.659, 18.766], [6.428, 7.246, 20.964], [10.036, 6.094, 24.655], [4.784, 5.762, 22.842], [2.827, 4.535, 17.464], [10.035, 8.534, 24.592], [4.937, 8.605, 20.504], [4.782, 3.235, 22.652], [3.034, 9.9, 23.127], [8.539, 6.971, 19.553], [3.33, 7.412, 19.976], [6.651, 1.215, 17.372], [6.54, 9.761, 21.096], [8.094, 8.599, 20.583], [10.036, 0.839, 24.653], [6.535, 6.087, 24.656], [9.964, 8.995, 17.524], [5.802, 7.843, 18.65], [8.265, 3.154, 20.533], [3.03, 0.837, 24.656], [10.072, 6.523, 17.085], [8.284, 5.766, 22.84], [1.287, 8.488, 22.639], [6.532, 3.28, 24.606], [10.033, 4.651, 23.136], [6.778, 4.449, 21.04], [6.538, 8.324, 16.262], [0.232, 3.994, 14.298], [1.489, 9.867, 19.032], [5.618, 2.609, 13.456], [5.941, 7.326, 17.178], [5.259, 10.54, 19.118], [6.483, 1.412, 13.468], [0.572, 3.086, 13.207], [5.066, 9.949, 9.96], [4.969, 2.875, 12.036], [0.965, 6.723, 19.627], [1.402, 7.952, 16.222], [0.965, 5.387, 14.25], [4.646, 2.922, 14.522], [9.631, 8.146, 15.175], [5.273, 3.602, 16.947], [6.7, 6.0, 17.349], [6.682, 0.688, 18.768], [7.902, 10.171, 18.976], [8.038, 4.366, 12.972], [9.105, 4.48, 14.08], [10.345, 7.934, 16.464], [10.7, 1.415, 17.481], [7.693, 9.649, 14.363], [0.731, 4.088, 18.805], [7.775, 5.767, 12.366]]}, "run_times": ["melt and quench of 2 cells with the learned potential PET-MAD, 64 runs (169 atoms): 2,009 to 7,471 s each on 4 vCPUs (AMD EPYC, Intel Xeon).", "r²SCAN relaxation, 128 runs (169 atoms): 152 to 1,384 s each on 16 vCPUs (AMD EPYC, Intel Xeon).", "HSE06 single point, 4 runs (169 atoms): 619 to 763 s each on 16 vCPUs (AMD EPYC)."]}